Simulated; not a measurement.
{"formula": "FrAlTe2", "space_group": "C2/c", "property": "relaxed structure and formation energy", "method": {"name": "r²SCAN+rVV10", "program": "dft", "known_error": "On compounds with a large volume per atom in our tests, it missed measured formation enthalpies by 0.06 eV per atom and volumes by 1.7% on average."}, "notes": ["A learned potential took the relaxation's first steps, and DFT finished it. No distortion of lower symmetry was looked for, except any that an order of spins or orbitals brings, so the crystal may be unstable against one.", "The values with spin–orbit coupling rest on a further run, with no atom moved. All the others leave it out.", "The hull is built from a list of measured and predicted phases of these elements, in the same method. Most of those were relaxed by a learned potential and then loosely by DFT, which in a few left the potential's cell as it was.", "The formation energy is relative to bcc Fr (a calculated form, as the solid has never been made), fcc Al and trigonal Te.", "Nearly all the compounds of Fr from which the hull is built are copies of like elements' compounds, so a missing competing phase is likelier than usual.", "Francium has no stable isotope, so this crystal is radioactive.", "The gap in r²SCAN+rVV10 is typically 20 to 30% too narrow, by our tests."], "values": {"formation_energy_eV_per_atom": -0.974, "energy_above_hull_meV_per_atom": 0, "band_gap_eV": 2.31, "gap_is_direct": false, "least_direct_gap_eV": 2.6, "density_g_per_cm3": 5.1, "volume_Å3_per_atom": 41.16, "magnetic_order": "none", "formation_energy_with_spin_orbit_eV_per_atom": -0.968, "band_gap_with_spin_orbit_eV": 2.31, "least_direct_gap_with_spin_orbit_eV": 2.52, "dimensions_of_bonding": 3, "is_polar": false, "nearest_neighbours_Å": {"Al–Te": 2.63, "Fr–Te": 4.0}, "neighbours": {"Fr": "8 Te at 4.00 to 4.07 Å", "Al": "4 Te at 2.63 Å [AlTe₄ tetrahedron, angles 102 to 115°]", "Te": "2 Al at 2.63 Å (78° apart) and 4 Fr at 4.00 to 4.07 Å"}, "shortest_distances_of_other_pairs_Å": {"Al–Al": 3.29}, "lowest_mixture_of_other_formulas": [{"formula": "Fr3AlTe3", "space_group": "P2_1/c", "share_of_atoms": 0.583, "formation_energy_eV_per_atom": -1.122, "structure_is_by_analogy": true}, {"formula": "Al2Te3", "space_group": "P2_1/c", "share_of_atoms": 0.417, "formation_energy_eV_per_atom": -0.526, "structure_is_from": "the Materials Project"}], "energy_above_that_mixture_meV_per_atom": -101}, "structure": {"cell": {"a": 8.14, "b": 13.473, "c": 6.577, "beta": 114.07}, "sites": [["Fr", "4e", 0, 0.1369, 0.25], ["Al", "4e", 0, 0.5023, 0.25], ["Te", "8f", 0.1892, 0.3897, 0.0996]], "relaxed_in": "r²SCAN+rVV10", "before_relaxation": {"source": "a guess, made by putting other elements into another crystal's structure, with its cell estimated from like compounds, by learned potentials and a fit to DFT's volumes", "space_group": "C2/c", "cell": {"a": 8.45, "b": 13.495, "c": 6.613, "beta": 113.54}, "sites": [["Fr", "4e", 0, 0.1378, 0.25], ["Al", "4e", 0, 0.5039, 0.25], ["Te", "8f", 0.1897, 0.3912, 0.1028]]}}, "notes_on_the_results": {"notes": ["Through its 4 Te, Al shares edges with 2 Al. That count leaves out Fr.", "Another structure of this formula, one built by analogy with a form of KAlTe₂, in space group I4/mcm, lies 46 meV per atom above the crystal.", "The relaxed crystal is itself among the listed phases, one built by analogy with a form of CsAlTe₂.", "No moments survive from a start with parallel spins.", "The band gap is indirect, from a point near k = (0, 0.45, 0) to a point near k = (0.33, 0, 0.36). The least direct gap lies at a point near k = (0.3, 0, −0.6). Here k is in the reciprocal axes of the conventional cell."]}, "run_times": {"relaxation_and_ground_state": ["The learned potential PET-MAD, first guess at the structure, which DFT may not use (8 atoms): 18 s on 4 vCPUs (AMD EPYC).", "r²SCAN+rVV10 single point, 2 runs (8 atoms): 15 s (3×3×3 k-mesh) and 51 s (30 k-points, spin-polarised) on 4 vCPUs (AMD EPYC).", "r²SCAN+rVV10 relaxation (8 atoms, 30 k-points, 10 steps): 1.9 min on 4 vCPUs (AMD EPYC).", "r²SCAN+rVV10 relaxation (8 atoms, 120 k-points, 4 steps): 59 s on 16 vCPUs (Intel Xeon).", "r²SCAN+rVV10 single point with band energies (8 atoms, 36 k-points, bands at 70 k-points): 27 s on 16 vCPUs (Intel Xeon).", "r²SCAN+rVV10 single point with band energies, 2 runs (8 atoms, 36 k-points): 16 s (bands at 10 k-points) and 23 s (bands at 20 k-points) on 4 vCPUs (AMD EPYC).", "r²SCAN+rVV10+SOC single point with band energies (8 atoms, 3×3×3 k-mesh, bands at 13 k-points): 45 s on 16 vCPUs (Intel Xeon).", "Together these used 51 vCPU-minutes."]}}